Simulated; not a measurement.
{"formula": "AgCd2TeO6", "space_group": "P1", "property": "Bader charges", "method": {"name": "r²SCAN, with Bader's analysis of the density", "program": "our DFT code", "known_error": "In our tests on over 100 crystals, our DFT code's and VASP's mean charges of an element differed by 0.01 e in the median, and by about 0.3 e at most, in perchlorates, where our DFT code's match a calculation with all the electrons."}, "notes": ["Sites are numbered by element in the order of the structure's list, and are given only where an element's atoms differ by 0.05 e or more.", "A Bader charge is not an oxidation state: in a salt it's usually smaller, and in an alloy it also counts how the atoms share the space.", "Our own script averages the atoms' charges, and gives any maximum of the density on a bond between two like atoms of a non-metal or metalloid to those atoms.", "The values leave out spin–orbit coupling.", "The remaining notes are on the crystal's structure and ground state.", "r²SCAN can choose the wrong magnetic order, or give one to a crystal that really has none."], "caution": "The crystal's structure or ground state is in some doubt; see the notes after the results.", "values": {"mean_charges_e": {"Ag": 1.05, "Cd": 1.35, "Te": 3.36, "O": -1.19}, "charges_of_unlike_sites_e": {"O1": -1.21, "O2": -1.19, "O3": -1.16, "O4": -1.17, "O5": -1.15, "O6": -1.22}, "mean_basin_volumes_Å3": {"Ag": 15.5, "Cd": 14.9, "Te": 8.7, "O": 12.8}}, "structure": {"cell": {"a": 5.366, "b": 5.542, "c": 5.72, "alpha": 116.54, "beta": 117.32, "gamma": 90.05}, "sites": [["Ag", "1a", 0, 0, 0], ["Cd", "1a", 0.2731, 0.8158, 0.5265], ["Cd", "1a", 0.7669, 0.3439, 0.543], ["Te", "1a", 0.4911, 0.4769, 0.9799], ["O", "1a", 0.1671, 0.2451, 0.5713], ["O", "1a", 0.248, 0.7046, 0.0883], ["O", "1a", 0.3863, 0.2288, 0.0961], ["O", "1a", 0.6066, 0.6946, 0.8382], ["O", "1a", 0.6936, 0.2069, 0.8232], ["O", "1a", 0.8189, 0.6689, 0.3835]], "relaxed_in": "r²SCAN", "starting_structure": "a calculated one from the Alexandria database"}, "ground_state": {"method": "r²SCAN", "program": "our DFT code", "energy_above_hull_meV_per_atom": 49, "magnetic_order": "antiferromagnetic"}, "notes_on_the_results": {"notes": ["The remaining notes are on the crystal's structure and ground state.", "Without a U, the gap in r²SCAN of a compound with moments on an open d shell can be several times too narrow."]}, "run_times": {"this_property": ["Our DFT code, r²SCAN single point with Bader charges (20 atoms, 168 k-points, spin-polarised): 3.7 min on 16 vCPUs (Intel Xeon)."]}}